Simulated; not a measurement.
{"material": "amorphous Hf oxynitride with 39% N", "nominal_atomic_percent": {"Hf": 37.4, "N": 24.41, "O": 38.18}, "how_its_cells_were_made": "The learned potential PET-MAD-S 1.6 cooled 6 melts of about 98 atoms (starting temperature 4300 to 4500 K) at 94 to 300 K/ps, with its pressure corrected to DFT's, to 45% of their starting temperature, and then to 300 K in a few ps. VASP, in r²SCAN+rVV10 without spin, then relaxed each glass's atoms and volume at 0 K. Springs kept the hot anions from pairing. So fast a quench leaves more disorder than a real glass has, and the composition may really crystallise or unmix.", "cell": "Number 1 of 6. One cell's values scatter about the glass's.", "atoms_in_the_cell": {"Hf": 37, "N": 24, "O": 38}, "structure": {"method": "A learned potential's quench, last relaxed in r²SCAN+rVV10 by our DFT code.", "cubic_cell_side_angstrom": 10.771, "positions_angstrom": {"Hf": [[6.93, 6.97, 2.99], [7.03, 4.55, 10.58], [0.06, 0.16, 5.82], [9.62, 1.95, 2.31], [8.58, 8.71, 5.71], [2.02, 8.38, 6.32], [6.77, 1.38, 0.93], [0.47, 7.89, 3.37], [9.33, 2.05, 8.48], [1.64, 3.62, 6.79], [6.48, 10.52, 8.82], [9.19, 9.42, 0.95], [9.92, 5.56, 1.4], [7.05, 5.96, 5.97], [9.31, 5.64, 8.72], [1.56, 0.48, 3.02], [3.66, 0.38, 0.51], [10.32, 6.06, 5.86], [4.58, 5.76, 8.17], [1.41, 8.85, 0.59], [7.02, 1.25, 4.75], [3.74, 8.53, 9.3], [3.76, 8.42, 3.06], [1.96, 5.27, 3.94], [5.5, 8.75, 6.14], [6.95, 3.86, 2.78], [4.02, 2.75, 9.11], [3.92, 2.62, 3.53], [6.58, 3.02, 7.42], [9.62, 8.9, 8.63], [1.33, 0.73, 8.72], [6.44, 7.99, 0.09], [1.3, 2.87, 0.52], [3.82, 5.85, 1.14], [1.57, 5.85, 9.2], [4.11, 0.83, 6.38], [9.62, 2.95, 5.3]], "N": [[8.29, 2.64, 3.76], [7.99, 5.5, 1.96], [8.19, 3.89, 8.68], [4.94, 6.8, 9.96], [2.89, 7.28, 7.87], [6.87, 7.82, 4.89], [2.43, 10.02, 9.93], [10.75, 1.44, 4.07], [5.85, 1.94, 2.8], [2.95, 4.46, 8.28], [0.13, 2.08, 6.8], [8.06, 2.03, 6.46], [7.99, 9.12, 9.92], [2.42, 7.08, 2.59], [0.19, 2.25, 9.62], [1.37, 6.86, 5.16], [5.32, 1.51, 8.04], [5.31, 9.75, 10.43], [8.71, 6.93, 7.11], [2.89, 9.82, 1.9], [2.81, 1.9, 1.99], [0.31, 5.16, 7.59], [7.85, 3.0, 0.94], [5.2, 7.45, 1.99]], "O": [[2.75, 1.93, 7.58], [3.06, 1.06, 4.58], [2.45, 4.63, 0.14], [6.34, 5.29, 4.1], [10.1, 0.04, 8.01], [10.63, 3.63, 1.76], [3.74, 8.49, 5.15], [10.64, 5.16, 10.31], [0.44, 4.29, 5.11], [10.52, 8.81, 6.55], [5.38, 2.29, 5.51], [3.49, 4.57, 2.78], [5.61, 10.56, 5.23], [5.5, 4.65, 1.16], [0.18, 5.77, 3.07], [0.2, 9.63, 2.24], [0.45, 1.13, 1.36], [7.7, 8.37, 1.75], [0.01, 7.38, 9.07], [8.41, 0.34, 1.71], [5.08, 1.82, 10.74], [2.88, 3.82, 5.16], [5.73, 4.68, 6.73], [2.62, 1.73, 10.11], [5.77, 7.11, 7.22], [1.87, 10.43, 6.92], [10.41, 7.57, 1.27], [5.54, 4.12, 9.2], [9.51, 7.54, 4.32], [1.22, 9.59, 4.51], [2.45, 7.3, 10.62], [7.71, 1.14, 9.54], [10.61, 9.71, 10.28], [4.55, 9.78, 7.67], [7.9, 6.31, 10.13], [8.7, 4.82, 5.5], [8.78, 10.56, 5.04], [7.3, 9.51, 7.22]]}}, "density": {"method": "The volume that VASP's r²SCAN+rVV10 gave after the learned potential's quench.", "known_error": "It was 4% from the measured density (root mean square) in 45 oxide glasses and dense films.", "g_per_cm3": 10.0}, "thermal_conductivity": {"method": "Calculated by the harmonic theory of Allen and Feldman, in r²SCAN+rVV10 without spin, by our plane-wave PAW DFT code. That relaxed the cell's atoms again at its volume, to 0.003 eV/Å, and found its force constants by perturbation theory, at 500 eV and Γ. They were interpolated to 4×4×4 wavevectors, with the long-ranged forces of the Born charges. A mode's diffusivity sums its couplings to the others by the heat flux, and we gave that sum's delta function a Gaussian's standard deviation of 1.1 meV, which is four spacings of the lower half of the modes. The modes have Bose–Einstein statistics, and the structure is frozen at every temperature. Anharmonicity, the long free paths of sound waves, any electrons' heat and a film's interfaces are left out.", "known_error": "It usually reads low, and it failed its check on films. For about 55 bulk oxide glasses at room temperature, it gave a median 0.8 of the measured value, and 0.65 to 1.1 for eight in ten. About a quarter of those were measured as diffusivities, which we multiplied by our own heat capacities. For 19 oxide and nitride films the median was 0.8 too, but that range was 0.5 to 1.6, and it predicted the changes between one laboratory's films no better than assuming none. In–Zn and In–Ga–Zn oxides read 0.45 to 0.75, and no oxide of Hf or Zr could be checked. Other temperatures are nearly unchecked, and the cold values can be much lower still, as Si₃N₄'s was at 100 K.", "at_300_k_w_per_m_k": 0.846, "along_x_y_and_z_at_300_k_w_per_m_k": [0.886, 0.841, 0.811], "by_temperature_w_per_m_k": {"100 K": 0.418, "150 K": 0.57, "200 K": 0.69, "250 K": 0.78, "300 K": 0.846, "400 K": 0.929, "500 K": 0.976, "600 K": 1.0}}, "dielectric_response": {"method": "Perturbation theory in r²SCAN+rVV10 by our DFT code, on a shifted 2×2×2 mesh, with the ions' part from the harmonic modes at Γ. One soft mode can dominate that part in a cell.", "known_error": "These weren't themselves checked against measurements. In 356 oxide cells both constants were a median 2% above those of a method in VASP, whose static constant erred by about 25% against measured oxides. That one was 1.6 to 1.8 times too high for five of nine films with much La or Zr, and only 0.4 to 0.6 of the four highest measured constants, those of Nb₂O₅, SrTa₂O₆, LaLuO₃ and a bismuth borate.", "electronic_dielectric_constant": 5.69, "static_dielectric_constant": 27.3, "mean_born_charges_e": {"Hf": 4.91, "N": -3.3, "O": -2.7}}, "notes_on_the_results": {"remarks": ["3 of the 6 melts showed Bragg peaks at first, and ended amorphous only when cooled again, faster."]}, "run_times": ["r²SCAN+rVV10 relaxation, perturbation theory with a field and Allen–Feldman sums in our DFT code (99 atoms): 906 s on 16 vCPUs (AMD EPYC)."]}